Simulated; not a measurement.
{"material": "TiZn₃ on ZnO(10-10)", "family": "contacts to zinc oxide and gallium oxide", "design": {"semiconductor": "ZnO", "face": "(10-10)", "contact": "TiZn3"}, "name": "TiZn₃ on ZnO(10-10)", "semiconductor": "ZnO", "semiconductor_face": "(10-10)", "contact": "TiZn3", "contact_structure": "relaxed from COD 1527931", "contact_space_group": "Pm-3m", "spin": "none, so any magnetic order is left out", "terminating_element": null, "segregated_element": null, "method": "Periodic cells of alternating semiconductor and contact, each with two interfaces and its own orientation of the contact, which takes the strain. The learned potential PET-MAD chose each cell's endings and arrangement. Our DFT code then relaxed all but the semiconductor's middle in r²SCAN (PAW, 480 eV). A barrier joins r²SCAN's Fermi level to the bulk's HSE06 band edges through the electrostatic potential in that middle, with spin–orbit coupling in the valence edge. It and the interface energy are means of the cell's two interfaces. The interface energy is against the bulk semiconductor and the strained contact, whose strain energy is the learned potential's, at the chemical potentials given, which are in the middle of any range that is left free, and against the pure element for any added atoms. That with no reservoir has each cell at the potentials that favour it least, of those that the two crystals allow. A relaxation has settled once its forces are under 0.12 eV/Å and the next step promises under 0.03 eV, or once they are under 0.35 eV/Å and two steps have gained under 0.03 eV.", "check_against_measurements": {"summary": "This method failed its comparison with measurements on such contacts. Against published electron barriers of 28 contacts on ZnO and β-Ga₂O₃, it was 0.57 eV off (root mean square), and 0.28 eV too low on average. The difference between two contacts was 0.75 eV off, which is worse than the 0.25 eV of predicting none, as it makes barriers vary with the metal far more than measured ones do. Compounds and interface energies are unchecked. That comparison came before the search was made to favour stoichiometric faces, and a rerun of most of its cases was still worse than predicting none. The calculated gaps of ZnO and β-Ga₂O₃ are only 2.50 and 4.19 eV, against a measured 3.35 (as quoted in Allen's thesis, University of Canterbury, 2008) and 4.88 (as quoted by Mock et al., Physical Review B 96, 245205, 2017), so hole barriers are probably too low. So these values are this method's, and aren't known to be a real contact's.", "properties": {}}, "notes": ["every interface is clean and at 0 K; the search lets the outer 3 to 4 Å of each crystal mix, which for a reactive metal can take up most or all of the contact, as that may be only 11 Å thick", "the search is short and can miss the lowest arrangement, and the barriers have no image lowering or band bending", "the k-mesh is shifted to leave out the zone's centre, so states at a band's very edge aren't sampled; a negative barrier means that the Fermi level lies in the band, and its size is rough", "VASP supplied the band edges' small steps from the k-mesh to the true extrema, and the spin–orbit shift", "in choosing the cells, any more or less O than a stoichiometric face has was priced at whichever end of the semiconductor's range of chemical potentials favours it least"], "caution": "Some of these results are doubtful; see the notes after them.", "electron_barrier_eV": -0.42, "hole_barrier_eV": 2.92, "hse06_band_gap_eV": 2.5, "interface_energy_J_per_m2": -0.11, "interface_energy_with_no_reservoir_J_per_m2": 0.15, "values_are": "means over the cells", "cells_without_a_result": 0, "barrier_standard_error_eV": 0.27, "barrier_standard_error_is": "from the 0.27 eV by which such a contact's cells usually scatter", "chemical_potentials_against_the_elements_eV": {"Zn": -0.15, "O": -3.12, "Ti": -0.45}, "cells": [{"contact_face": "(111)", "contact_strains_percent": [2.3, -4.7], "area_angstrom2": 50.8, "formula": "O49Ti13Zn77", "electron_barrier_eV": -0.42, "hole_barrier_eV": 2.92, "interface_energy_J_per_m2": -0.11, "rough_electron_barriers_at_the_semiconductors_upper_and_lower_faces_from_the_field_in_its_middle_eV": [-0.32, -0.51], "k_mesh": [6, 4, 1], "largest_force_eV_per_angstrom": 0.111, "relaxation_settled": true, "thickest_mixed_layer_angstrom": 1.6, "contact_atoms": 45, "contact_atoms_over_3.6_angstrom_from_the_semiconductors": 24, "structure_from_the_learned_potential": {"lattice_angstrom": [[0.0, 5.226, 0.0], [-9.716, 0.0, 0.0], [-3.79, -0.876, 35.717]], "species": ["Ti", "Zn", "Ti", "Zn", "Zn", "Zn", "Zn", "Zn", "Zn", "Zn", "Zn", "Zn", "Zn", "Zn", "O", "Zn", "Ti", "Ti", "Ti", "O", "O", "O", "O", "Zn", "Zn", "O", "Zn", "O", "Zn", "Zn", "O", "O", "Zn", "O", "O", "O", "Zn", "Zn", "Zn", "Zn", "O", "Zn", "O", "Zn", "O", "Zn", "O", "Zn", "O", "Zn", "O", "Zn", "O", "Zn", "O", "Zn", "O", "Zn", "O", "Zn", "O", "Zn", "O", "Zn", "O", "Zn", "O", "Zn", "O", "Zn", "O", "Zn", "O", "Zn", "O", "Zn", "O", "Zn", "O", "Zn", "O", "Zn", "O", "Zn", "O", "Zn", "O", "Zn", "Zn", "Zn", "O", "O", "O", "Zn", "O", "O", "Zn", "O", "Zn", "O", "Zn", "Zn", "Zn", "O", "O", "O", "Ti", "O", "O", "Ti", "O", "Zn", "Zn", "Zn", "Zn", "Zn", "Zn", "Zn", "Zn", "Ti", "Zn", "Zn", "Ti", "Zn", "Zn", "Ti", "Ti", "Zn", "Zn", "Zn", "Zn", "Zn", "Zn", "Ti", "Ti", "Zn", "Zn", "Zn", "Zn"], "cartesian_positions_angstrom": [[-8.699, 0.588, -15.116], [-6.28, 4.463, -15.113], [-3.86, 3.175, -15.096], [-1.407, 4.516, -15.018], [-3.819, 0.561, -14.963], [-1.415, 1.909, -14.932], [-6.252, 1.883, -14.867], [-8.688, 3.199, -14.784], [-7.29, 0.36, -13.035], [-5.221, 3.517, -12.901], [-2.85, 4.519, -12.845], [-3.08, 1.817, -12.826], [-0.014, 4.544, -12.78], [-9.537, 1.769, -12.757], [-6.159, 5.002, -11.504], [-1.404, 3.041, -11.397], [-4.576, 0.68, -10.808], [-1.501, 0.443, -10.592], [-7.931, 5.056, -10.344], [-4.797, 2.378, -10.186], [-8.05, 3.322, -9.973], [-3.214, 0.093, -9.594], [-9.62, 0.493, -9.453], [-2.961, 3.012, -9.482], [-0.146, 2.635, -9.33], [-6.819, 0.613, -9.131], [-6.448, 2.551, -9.168], [-3.228, 3.202, -7.556], [-3.254, 5.187, -7.475], [0.008, 5.162, -7.441], [0.004, 3.187, -7.479], [-6.453, 3.212, -7.373], [-6.508, 5.168, -7.292], [-1.633, 0.599, -6.61], [-4.834, 0.609, -6.567], [-8.153, 0.602, -6.492], [-1.634, 2.583, -6.54], [-4.796, 2.587, -6.515], [-8.112, 2.572, -6.492], [-4.854, -0.0, -4.635], [-4.85, 3.249, -4.688], [-1.619, 0.005, -4.661], [-1.622, 3.245, -4.711], [-8.103, -0.014, -4.603], [-8.098, 3.243, -4.67], [-6.478, 2.62, -3.74], [-6.478, 0.64, -3.74], [-3.239, 2.62, -3.74], [-3.239, 0.64, -3.74], [0.0, 2.62, -3.74], [0.0, 0.64, -3.74], [-3.239, 0.008, -1.87], [-3.239, 3.253, -1.87], [0.0, 0.008, -1.87], [0.0, 3.253, -1.87], [-6.478, 0.008, -1.87], [-6.478, 3.253, -1.87], [-4.858, 2.62, -0.935], [-4.858, 0.64, -0.935], [-1.619, 2.62, -0.935], [-1.619, 0.64, -0.935], [-8.097, 2.62, -0.935], [-8.097, 0.64, -0.935], [-1.619, 0.008, 0.935], [-1.619, 3.253, 0.935], [-8.097, 0.008, 0.935], [-8.097, 3.253, 0.935], [-4.858, 0.008, 0.935], [-4.858, 3.253, 0.935], [-3.239, 2.62, 1.87], [-3.239, 0.64, 1.87], [0.0, 2.62, 1.87], [0.0, 0.64, 1.87], [-6.478, 2.62, 1.87], [-6.478, 0.64, 1.87], [0.0, 0.008, 3.74], [0.0, 3.253, 3.74], [-6.478, 0.008, 3.74], [-6.478, 3.253, 3.74], [-3.239, 0.008, 3.74], [-3.239, 3.253, 3.74], [-1.607, 2.61, 4.61], [-1.618, 0.641, 4.669], [-8.098, 2.624, 4.701], [-8.095, 0.63, 4.723], [-4.868, 2.608, 4.619], [-4.865, 0.635, 4.672], [-4.907, 5.191, 6.489], [-8.11, 5.175, 6.548], [-1.594, 5.246, 6.515], [-1.53, 3.275, 6.468], [-4.934, 3.22, 6.521], [-8.072, 3.185, 6.662], [-3.22, 2.67, 7.206], [-3.276, 0.717, 7.344], [-9.708, 0.645, 7.519], [-6.45, 2.468, 7.53], [-6.484, 0.49, 7.575], [-0.021, 2.631, 7.556], [-2.954, 3.537, 8.946], [-3.331, 0.213, 9.184], [-6.493, 4.865, 9.314], [-0.005, 5.248, 9.338], [-0.33, 3.303, 9.448], [-6.149, 2.924, 9.48], [-1.684, 1.0, 10.068], [-1.935, 2.88, 10.241], [-4.927, 0.376, 10.356], [-8.096, 5.151, 10.394], [-5.405, 2.108, 10.942], [-3.788, 2.759, 11.219], [-7.954, 3.678, 11.777], [-8.027, 1.167, 11.878], [-1.548, 0.193, 11.927], [-3.955, 4.658, 11.993], [-0.132, 3.633, 13.727], [-4.98, 0.981, 13.878], [-2.567, 2.242, 13.848], [-0.09, 1.052, 13.864], [-7.343, 2.373, 13.942], [-4.949, 3.54, 14.028], [-7.371, 4.976, 13.967], [-2.505, 4.872, 14.154], [-5.831, 2.324, 16.241], [-0.911, 4.986, 16.242], [-5.842, 4.94, 16.186], [-1.003, 2.377, 16.08], [-8.282, 3.67, 16.18], [-3.43, 1.041, 16.246], [-8.268, 1.058, 16.176], [-3.436, 3.63, 16.298], [-4.328, 4.933, 18.464], [-9.159, 2.359, 18.376], [-4.277, 2.315, 18.548], [-9.106, 4.98, 18.514], [-6.704, 1.022, 18.432], [-1.844, 3.658, 18.419], [-6.714, 3.644, 18.44], [-1.818, 1.079, 18.477]]}, "structure_relaxed_in_r2scan": {"lattice_angstrom": [[0.0, 5.226, 0.0], [-9.716, 0.0, 0.0], [-3.803, -0.849, 35.694]], "species": ["Ti", "Zn", "Ti", "Zn", "Zn", "Zn", "Zn", "Zn", "Zn", "Zn", "Zn", "Zn", "Zn", "Zn", "O", "Zn", "Ti", "Ti", "Ti", "O", "O", "O", "O", "Zn", "Zn", "O", "Zn", "O", "Zn", "Zn", "O", "O", "Zn", "O", "O", "O", "Zn", "Zn", "Zn", "Zn", "O", "Zn", "O", "Zn", "O", "Zn", "O", "Zn", "O", "Zn", "O", "Zn", "O", "Zn", "O", "Zn", "O", "Zn", "O", "Zn", "O", "Zn", "O", "Zn", "O", "Zn", "O", "Zn", "O", "Zn", "O", "Zn", "O", "Zn", "O", "Zn", "O", "Zn", "O", "Zn", "O", "Zn", "O", "Zn", "O", "Zn", "O", "Zn", "Zn", "Zn", "O", "O", "O", "Zn", "O", "O", "Zn", "O", "Zn", "O", "Zn", "Zn", "Zn", "O", "O", "O", "Ti", "O", "O", "Ti", "O", "Zn", "Zn", "Zn", "Zn", "Zn", "Zn", "Zn", "Zn", "Ti", "Zn", "Zn", "Ti", "Zn", "Zn", "Ti", "Ti", "Zn", "Zn", "Zn", "Zn", "Zn", "Zn", "Ti", "Ti", "Zn", "Zn", "Zn", "Zn"], "cartesian_positions_angstrom": [[-8.728, 0.593, -15.136], [-6.29, 4.471, -15.06], [-3.888, 3.151, -15.077], [-1.435, 4.511, -15.014], [-3.851, 0.538, -14.888], [-1.441, 1.905, -14.902], [-6.273, 1.885, -14.85], [-8.698, 3.206, -14.738], [-7.331, 0.381, -13.029], [-5.24, 3.566, -12.878], [-2.847, 4.489, -12.847], [-3.075, 1.813, -12.807], [-0.004, 4.529, -12.777], [-9.538, 1.764, -12.733], [-6.143, 5.006, -11.531], [-1.415, 3.027, -11.39], [-4.582, 0.729, -10.82], [-1.521, 0.411, -10.578], [-7.924, 5.06, -10.32], [-4.803, 2.432, -10.199], [-8.025, 3.322, -9.974], [-3.225, 0.147, -9.579], [-9.596, 0.474, -9.452], [-2.972, 3.053, -9.528], [-0.132, 2.63, -9.379], [-6.755, 0.614, -9.149], [-6.428, 2.562, -9.161], [-3.224, 3.205, -7.579], [-3.25, 5.19, -7.497], [0.01, 5.156, -7.462], [0.005, 3.18, -7.506], [-6.45, 3.22, -7.363], [-6.497, 5.175, -7.31], [-1.627, 0.597, -6.617], [-4.824, 0.614, -6.566], [-8.15, 0.602, -6.502], [-1.631, 2.585, -6.559], [-4.783, 2.593, -6.524], [-8.117, 2.574, -6.505], [-4.853, -0.0, -4.646], [-4.849, 3.248, -4.684], [-1.619, 0.004, -4.677], [-1.621, 3.243, -4.714], [-8.103, -0.013, -4.618], [-8.099, 3.241, -4.671], [-6.478, 2.62, -3.74], [-6.478, 0.64, -3.74], [-3.239, 2.62, -3.74], [-3.239, 0.64, -3.74], [0.0, 2.62, -3.74], [0.0, 0.64, -3.74], [-3.239, 0.008, -1.87], [-3.239, 3.253, -1.87], [0.0, 0.008, -1.87], [0.0, 3.253, -1.87], [-6.478, 0.008, -1.87], [-6.478, 3.253, -1.87], [-4.858, 2.62, -0.935], [-4.858, 0.64, -0.935], [-1.619, 2.62, -0.935], [-1.619, 0.64, -0.935], [-8.097, 2.62, -0.935], [-8.097, 0.64, -0.935], [-1.619, 0.008, 0.935], [-1.619, 3.253, 0.935], [-8.097, 0.008, 0.935], [-8.097, 3.253, 0.935], [-4.858, 0.008, 0.935], [-4.858, 3.253, 0.935], [-3.239, 2.62, 1.87], [-3.239, 0.64, 1.87], [0.0, 2.62, 1.87], [0.0, 0.64, 1.87], [-6.478, 2.62, 1.87], [-6.478, 0.64, 1.87], [0.0, 0.008, 3.74], [0.0, 3.253, 3.74], [-6.478, 0.008, 3.74], [-6.478, 3.253, 3.74], [-3.239, 0.008, 3.74], [-3.239, 3.253, 3.74], [-1.606, 2.606, 4.615], [-1.619, 0.637, 4.672], [-8.099, 2.624, 4.713], [-8.095, 0.629, 4.723], [-4.869, 2.607, 4.627], [-4.865, 0.633, 4.672], [-4.908, 5.19, 6.5], [-8.108, 5.177, 6.561], [-1.604, 5.238, 6.527], [-1.531, 3.269, 6.464], [-4.94, 3.219, 6.52], [-8.071, 3.186, 6.668], [-3.223, 2.658, 7.213], [-3.28, 0.708, 7.367], [-9.714, 0.636, 7.521], [-6.452, 2.468, 7.553], [-6.483, 0.492, 7.585], [-0.023, 2.62, 7.563], [-2.958, 3.525, 8.938], [-3.34, 0.184, 9.213], [-6.493, 4.872, 9.337], [-0.027, 5.219, 9.343], [-0.334, 3.274, 9.435], [-6.137, 2.934, 9.487], [-1.695, 0.972, 10.091], [-1.939, 2.848, 10.238], [-4.931, 0.383, 10.394], [-8.114, 5.137, 10.388], [-5.407, 2.122, 10.955], [-3.779, 2.783, 11.212], [-7.951, 3.658, 11.75], [-8.05, 1.168, 11.866], [-1.527, 0.132, 11.953], [-3.937, 4.668, 12.047], [-0.048, 3.648, 13.728], [-4.939, 0.989, 13.909], [-2.529, 2.202, 13.712], [-0.077, 1.065, 13.843], [-7.3, 2.372, 13.928], [-4.929, 3.55, 14.048], [-7.332, 4.979, 13.924], [-2.441, 4.828, 14.235], [-5.836, 2.352, 16.263], [-0.879, 5.045, 16.296], [-5.852, 4.971, 16.185], [-1.034, 2.439, 16.021], [-8.271, 3.69, 16.18], [-3.448, 1.074, 16.23], [-8.276, 1.079, 16.158], [-3.461, 3.651, 16.345], [-4.368, 4.944, 18.446], [-9.188, 2.385, 18.35], [-4.28, 2.326, 18.564], [-9.096, 5.004, 18.545], [-6.713, 1.037, 18.437], [-1.829, 3.659, 18.43], [-6.727, 3.659, 18.44], [-1.832, 1.085, 18.445]]}}], "notes_on_the_results": {"notes": ["in cell 1 one or more of the contact's atoms have at least four O neighbours, as in their oxide, which the mixed layer's thickness can miss; the barrier is that of this reacted interface", "at electron barriers under 0.37 eV the Fermi level is inside r²SCAN's own conduction band, whose electrons may hold the barrier up", "in its cell the two crystals have mixed, so the interface isn't abrupt: the barrier there is that of the mixed layer found, and not of the contact's own crystal and face, and the interface energy includes the heat of that reaction, as far as this thin cell and short search let it go", "the search could add or remove atoms at the chemical potentials given, as if from a reservoir, and the interface energy includes what that gained; had the two crystals been their only source, with pure elements left over, the same cells would give 0.15 J/m², or less if those elements reacted in turn"]}, "run_times": ["structure search with the learned potential PET-MAD (139 atoms): 613 s on 16 vCPUs (AMD EPYC).", "r²SCAN relaxation in our DFT code (139 atoms): 187 s on 16 vCPUs (Intel Xeon).", "r²SCAN single point in our DFT code (139 atoms): 996 s on 16 vCPUs (Intel Xeon)."]}